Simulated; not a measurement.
{"formula": "CaLa2RuC4", "space_group": "C2/m", "property": "Mössbauer parameters", "of": {"nucleus": "99Ru"}, "method": {"name": "r²SCAN", "program": "dft", "known_error": "In our tests its isomer shifts missed 11 measured ones by 0.06 mm/s on average, of a range of 1.9."}, "notes": ["The parameters are for atoms at rest. Velocities are for the γ ray of 89.4 keV. The coupling is eQVzz, for the excited level's tabulated quadrupole moment Q of +231 mb (Stone, IAEA, INDC(NDS)-0833, 2021).", "The isomer shift is against Ru metal, from the density at the nucleus by a straight line that is fitted to the measured shifts of 11 sites. Four of those are complex ions, which we calculated in salts of our own choice. We haven't compared this nucleus's calculated couplings with measured ones."], "values": {"sites": {"Ru": {"isomer_shift_mm_per_s": -0.06, "quadrupole_coupling_mm_per_s": -1.83, "Vzz_1e21_V_per_m2": -23.6, "asymmetry": 0.16, "Vzz_axis": "towards a neighbouring C"}}}, "structure": {"cell": {"a": 16.809, "b": 3.681, "c": 4.418, "beta": 97.4}, "sites": [["Ca", "2a", 0, 0, 0], ["La", "4i", 0.1709, 0, 0.719], ["Ru", "2d", 0, 0.5, 0.5], ["C", "4i", 0.3263, 0, 0.7715], ["C", "4i", 0.3999, 0, 0.6959]], "relaxed_in": "r²SCAN", "starting_structure": "a calculated one from the Open Quantum Materials Database"}, "ground_state": {"method": "r²SCAN", "program": "dft", "energy_above_hull_meV_per_atom": 76, "magnetic_order": "none"}, "notes_on_the_results": {"notes": ["By Löwdin's projections, Ru's d orbitals hold 7.38 electrons, and dxy + dx²−y² − (dxz + dyz)/2 − dz² is +0.62, with z along the axis of Vzz. These counts move charge from anions to cations, so they compare only between sites with like neighbours, and to about 0.03 electron. A positive imbalance makes Vzz more positive, but uneven p orbitals, which aren't counted, often outweigh it."]}, "run_times": {"this_property": ["r²SCAN single point with electric field gradients, 2 runs (8 atoms): 13 s (1,620 k-points) and 30 s (3,250 k-points) on 16 vCPUs (AMD EPYC).", "r²SCAN single point (8 atoms, 720 k-points): 10 s on 16 vCPUs (AMD EPYC).", "Together these used 14 vCPU-minutes."]}}